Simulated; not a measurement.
{"step": "CH2C* → CHC* + H*", "face": "Cu(111)", "about": "Part of a network of reactions for the thermal atomic layer deposition of Cu on itself. The slab was cut from the crystal at rev-vdW-DF2's lattice (a = 3.608 Å), and is 6.2 Å thick, with its lowest 50% of atoms held. In rev-vdW-DF2's tests of this slab with Cl, CO and an adatom, a finer k-mesh than the energies' moved an energy of adsorption by up to 0.02 eV (1.4%), a wider cell (where the site was the same) by 0.03 eV (2.2%), and more held layers by 0.04 eV (3.0%), where the percentages are of those energies' mean size.", "method": "Plane-wave PAW DFT in our DFT code. rev-vdW-DF2 made the structures and vibrations, from starts that learned potentials proposed, and r²SCAN+rVV10, optB88-vdW and RPBE are single points on those structures. optB88-vdW is close kin to rev-vdW-DF2, so their agreement shows little, and RPBE has no dispersion, so it binds large fragments too weakly. A star marks what is adsorbed. Each fragment is alone in its cell on a clean face, where a film that grows is crowded and rough. Energies are electronic, with no zero-point energy unless they say so. The slab is Cu64, with its lowest 32 atoms held, in a cell of 0.90 nm² by 22.5 Å, with a dipole correction. Its k-mesh is 2×2 shifted for structures and 4×4 shifted for energies, which are extrapolated from a Gaussian smearing of 0.2 eV. Each energy had a search for lower electronic states. rev-vdW-DF2's also tested for a magnet, and the other methods have spin only where it found one. Wavenumbers are with the slab held still, so by the reduced mass the stretch of a bond to one of its atoms is too low, by up to about half where that atom is much the lighter. Reactants and products are each at their lowest found, and apart, from runs that aren't among those timed here. Atoms count as bonded within 1.22 times the sum of their covalent radii plus 0.1 Å, and hollows of different stacking aren't told apart.", "search": "The learned potential PET-MAD began 18 scans and 40 guesses with the bonds half made, and refined the lowest, which it also tried at 24 other places. Another learned potential climbed from 32 copies of the lowest tops. DFT tried 2 of the lowest paths, and a lower one may exist. Moves between sites and conformers are taken to be faster than the step. One calculator jumped between all these structures, which is the likely cause of any warning on its trajectory's energy.", "known_errors": ["Against 15 barriers of small molecules on Ru, Rh, Ir and NiAl, derived from measurements (three are those of functionals that match molecular beams, one of them RPBE), the mean absolute error was 0.41 eV (46% of the mean size) in rev-vdW-DF2, 0.50 (55%) in r²SCAN+rVV10, 0.35 (39%) in optB88-vdW and 0.16 (18%) in RPBE. On average rev-vdW-DF2 put the 7 from the gas 0.56 eV (77%) too low, the 5 splittings on the surface 0.29 eV (31%) too low and the 3 recombinations 0.28 eV (22%) too high. In rev-vdW-DF2, 29 differences between them of over 0.2 eV (0.87 on average) were 58% off, and 86% had the right sign. So rev-vdW-DF2 missed our pass mark (0.2 eV and 25%, with differences under 50% off and 85% right in sign). RPBE met it. Trends between faces are barely tested. No measured case had a halogen, a precursor or a large ligand, or was on Mo or a silicide.", "A random 162 steps were searched again on PET-MAD alone, about three times as hard and from another seed. In rev-vdW-DF2 its top was over 0.1 eV lower (about 14% of a typical barrier) in 24, and that much higher in 11. Only 10 of the lower ones were converged saddles that lead to the products, and those were at most 0.5 eV lower.", "As a test of the program alone, VASP made r²SCAN+rVV10 single points on the same structures for 1099 steps of smaller fragments without spin. Its barriers differed from our DFT code's by a mean 0.004 eV (0.6% of their mean size), and by at most 0.03."], "outcome": "The top is a saddle that was converged on DFT's forces, with a negative curvature along its mode. DFT relaxations from its two sides gave the structures before and after it. Those could stop at 0.05 eV/Å, so either may be a shelf and no true minimum.", "top_above_the_reactants_eV": {"rev-vdW-DF2": 1.18, "r²SCAN+rVV10": 1.03, "optB88-vdW": 1.27, "RPBE": 1.33, "range": "0.30 eV, 25% of their mean size (0.24 eV without RPBE)"}, "reaction_energy_eV": {"rev-vdW-DF2": 0.34, "r²SCAN+rVV10": 0.08, "optB88-vdW": 0.42, "RPBE": 0.51, "range": "0.43 eV, 127% of their mean size (0.34 eV without RPBE)", "signs": "agree"}, "rates": {"about": "By transition-state theory, at kT/h over the highest in free energy of the top and the two sides, with no tunnelling, diffusion or count of equivalent paths. Where two fragments meet, a constant is per site, and is to be multiplied by both coverages. The adsorbate's atoms vibrate harmonically on a rigid slab, with imaginary modes and those under 50 cm⁻¹ raised to that, which understates the entropy of what is loosely bound.", "°C": [200, 300, 400], "forward": {"rev-vdW-DF2_zero_point_change_to_the_top_eV": -0.17, "rev-vdW-DF2_prefactor_over_the_top_at_300_°C_per_s": "3.7e+12", "log10_rate_constant_per_s": {"rev-vdW-DF2": [1.8, 3.7, 5.1], "r²SCAN+rVV10": [3.4, 5.0, 6.2], "optB88-vdW": [0.8, 2.9, 4.4], "RPBE": [0.2, 2.4, 3.9], "range": [3.2, 2.6, 2.3], "range_without_RPBE": [2.6, 2.1, 1.8]}}, "backward": {"rev-vdW-DF2_zero_point_change_to_the_top_eV": -0.04, "rev-vdW-DF2_prefactor_over_the_top_at_300_°C_per_s": "1.3e+13", "log10_rate_constant_per_s": {"rev-vdW-DF2": [4.6, 6.1, 7.2], "r²SCAN+rVV10": [3.4, 5.2, 6.4], "optB88-vdW": [4.4, 6.0, 7.1], "RPBE": [4.7, 6.2, 7.3], "range": [1.3, 1.0, 0.9], "range_without_RPBE": [1.2, 0.9, 0.8]}}}, "in_rev-vdW-DF2": {"apart": {"CH2C*": "C to 3 Cu", "CHC*": "C to 3 Cu (×2)", "H*": "H to 3 Cu"}, "along_the_path": {"before": {"eV_against_the_top_on_the_structures_mesh": -1.15, "parting_C2–H4_Å": 1.1, "bonded": "C to 3 Cu"}, "top": {"eV_against_the_top_on_the_structures_mesh": 0.0, "parting_C2–H4_Å": 1.5, "bonded": "C to 3 Cu; C to 2 Cu; H to 2 Cu"}, "after": {"eV_against_the_top_on_the_structures_mesh": -0.64, "parting_C2–H4_Å": 3.24, "bonded": "C to 3 Cu; C to 1 Cu; H to 3 Cu"}}, "at_the_top": {"bonds_to_the_slab_Å": {"C1–Cu(s)": [1.87, 2.06, 2.12], "C2–Cu(s)": [2.25, 2.28], "H4–Cu(s)": [1.78, 1.83]}, "own_bonds_Å": {"C1–C2": 1.31, "C2–H3": 1.09}, "bader_charge_e": -0.67, "bader_charges_e": {"C1": -0.41, "C2": -0.29, "H3": 0.13, "H4": -0.1}, "work_function_eV": {"clean": 5.02, "with_it": 4.65}, "d_band_centre_of_the_bonded_atoms_when_clean_eV": -2.44, "largest_move_of_a_slab_atom_Å": 0.12, "wavenumbers_cm-1": "1061i 151 207 303 338 406 581 765 910 1189 1532 3128", "structure_Å": "C1 0.00 0.00 1.35; C2 -1.01 -0.70 1.82; H3 -1.56 -0.77 2.76; H4 -1.37 -2.01 1.19; Cu(s) -0.06 -1.67 0.03; Cu(s) -1.47 0.68 0.06; Cu(s) 1.22 0.67 0.09; Cu(s) -2.71 -1.59 0.01"}}, "run_times": ["a search for a fragment's poses with the learned potential PET-MAD (68 atoms): 194 s on 16 vCPUs (Intel Xeon).", "a search for a step's saddles with the learned potential PET-MAD (68 atoms): 531 s on 16 vCPUs (AMD EPYC).", "rev-vdW-DF2 search for a saddle and its ends in our DFT code, with the learned potential PET-MAD choosing the steps (68 atoms): 584 s on 16 vCPUs (AMD EPYC).", "rev-vdW-DF2 relaxation of a slab in our DFT code (64 atoms): 33 s on 16 vCPUs (AMD EPYC).", "rev-vdW-DF2 single point on a slab in our DFT code, with a search for lower electronic states, 3 runs (64 to 68 atoms): 61 to 1,096 s each on 16 vCPUs (AMD EPYC, Intel Xeon).", "r²SCAN+rVV10 single point on a slab in our DFT code, with a search for lower electronic states, 2 runs (64 to 68 atoms): 156 to 197 s each on 16 vCPUs (AMD EPYC).", "optB88-vdW single point on a slab in our DFT code, with a search for lower electronic states, 2 runs (64 to 68 atoms): 51 to 100 s each on 16 vCPUs (AMD EPYC, Intel Xeon).", "RPBE single point on a slab in our DFT code, with a search for lower electronic states, 2 runs (64 to 68 atoms): 42 to 48 s each on 16 vCPUs (AMD EPYC).", "searches for saddles and their ends with a learned potential, and not DFT (68 atoms): 12 s on one shared H100.", "rev-vdW-DF2 force constants of an adsorbate by finite differences in our DFT code (68 atoms): 337 s on 16 vCPUs (AMD EPYC)."]}